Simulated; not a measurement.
{"formula": "Ag2HgRhF8", "space_group": "P2/m", "property": "magnetic ordering temperature, exchange couplings and magnons", "method": {"name": "r²SCAN linear response, with a classical Monte Carlo", "program": "The DFT code and UppASD 6.0.2"}, "notes": ["These values belong to the calculated collinear order, which may well not be the real one, and another order would have others.", "The spins are turned slightly, with all the electrons free to relax, and the energy is mapped on E = −Σ J e·e over pairs of unit vectors, so a positive J favours parallel spins.", "The Curie–Weiss temperature is much rougher than an ordering temperature, and can have the wrong sign where couplings compete.", "A coupling's neighbours are the number of such pairs that an atom of its first site has, on average.", "The values leave out spin–orbit coupling.", "The remaining notes are on the crystal's structure and ground state.", "Without a U, r²SCAN can turn an insulating oxide or halide with moments into a metal.", "The magnetic orders were compared without spin–orbit coupling, which is strong on Rh, and can change which is lowest.", "r²SCAN can give a metal moments that are too large, or that the real one lacks, and can choose the wrong order."], "caution": "Some of these results are doubtful; see the notes after them.", "values": {"curie_temperature_K": 59, "mean_field_temperature_K": 84, "curie_weiss_temperature_K": 84, "model_keeps_the_order": true, "magnon_bandwidth_meV": 75, "spin_wave_stiffness_meV_Å2": 217, "exchange_stiffness_pJ_per_m": 0.49, "mean_spins_with_what_they_induce_μB": {"Rh": 1.0}, "chief_couplings": [{"pair": "Rh–Rh", "distance_Å": 4.75, "neighbours": 2, "J_meV": 3.13}, {"pair": "Rh–Rh", "distance_Å": 5.2, "neighbours": 2, "J_meV": 1.9}, {"pair": "Rh–Rh", "distance_Å": 6.79, "neighbours": 2, "J_meV": 4.49}, {"pair": "Rh–Rh", "distance_Å": 7.22, "neighbours": 2, "J_meV": 0.23}, {"pair": "Rh–Rh", "distance_Å": 7.28, "neighbours": 2, "J_meV": 0.66}, {"pair": "Rh–Rh", "distance_Å": 9.92, "neighbours": 4, "J_meV": 0.41}, {"pair": "Rh–Rh", "distance_Å": 13.59, "neighbours": 2, "J_meV": -0.46}]}, "structure": {"cell": {"a": 4.748, "b": 7.224, "c": 5.204, "beta": 94}, "sites": [["Ag", "2i", 0, 0.2598, 0], ["Hg", "1g", 0.5, 0, 0.5], ["Rh", "1h", 0.5, 0.5, 0.5], ["F", "2m", 0.1417, 0, 0.2436], ["F", "2n", 0.1588, 0.5, 0.2736], ["F", "4o", 0.3694, 0.2983, 0.7134]], "relaxed_in": "r²SCAN", "starting_structure": "a calculated one from the Alexandria database"}, "ground_state": {"method": "r²SCAN", "program": "dft", "energy_above_hull_meV_per_atom": 13, "magnetic_order": "ferromagnetic", "kind_of_order_is_decided_in_this_method": false}, "notes_on_the_results": {"notes": ["An oxide or a halide without a gap is often a false metal, whose couplings can be far from the real crystal's.", "In this calculation it is a metal. The moment on Ag (0.17 μB) counts as induced, and not as a spin. Induced moments are by Hirshfeld's partitioning.", "All of one atom's couplings add up to: Rh +21.7 meV. The model fades them out between 12 and 24 Å, and each sum is of the faded ones, though the chief couplings are given whole.", "In the model this order is stable against every small turn, so no spiral, canting or other order lies lower.", "Moments this small change their size as they turn, which the model leaves out, so the temperatures may be wrong by a factor of two or more.", "The magnons are from linear spin-wave theory without anisotropy. Their stiffness is the geometric mean of three principal values that run from 150 to 340 meV Å². The higher magnons would be broadened by the electrons' spin flips. The model holds these small moments at a fixed size, so its magnons may be far off.", "The response is on a k-mesh of 550 points, with a smearing of 0.1 eV.", "A metal's distant couplings converge slowly. In our test on 142 metals of up to 16 atoms, by the force theorem, a k-mesh 1.5 times as fine, with the couplings faded out by 36 Å, changed the mean-field temperature by a median 1%. It changed those stiffnesses and magnon speeds that we would give as values by a median 3%, and one in ten by over 14%, and it reversed the order's stability against small turns in 9 of the metals.", "The remaining notes are on the crystal's structure and ground state.", "The magnetic order is undecided, since the lowest states are too close to rank with confidence.", "The ground state's Fermi level lies about 0.4 eV below a gap of about 1.1 eV, with 1 hole between them for every 12 atoms."]}, "run_times": {"this_property": ["r²SCAN single point (12 atoms, 90 k-points, spin-polarised, light settings): 21 s on 4 vCPUs (Intel Xeon).", "r²SCAN single point with exchange couplings (12 atoms, 550 k-points, spin-polarised): 4.3 min on 16 vCPUs (Intel Xeon).", "UppASD, classical Heisenberg Monte Carlo temperature scan with the model's ground state and spin waves (1 spin and 162 couplings per cell, supercells of some thousands of spins): 1.9 min on 2 vCPUs (AMD EPYC).", "Together these used 73 vCPU-minutes."]}}